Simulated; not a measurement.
{"step": "Pt(MeCp)* → Pt(cyclo[C(CH2)CHCHCHCH])* + H*", "abbreviations": {"MeCp": "methylcyclopentadienyl, C6H7"}, "face": "PtSi(011)", "about": "Part of a network of reactions for the thermal atomic layer deposition of PtSi on itself. The slab was cut from the crystal at rev-vdW-DF2's lattice (a = 5.657, b = 3.626, c = 5.967 Å), and is 8.2 Å thick, with its lowest 50% of atoms held and Si outermost. In rev-vdW-DF2 it had the lowest surface energy of 37 endings of 9 low-index faces that aren't polar, each in its smallest cell, at chemical potentials midway between those of the film's equilibria with its two neighbouring solids. In rev-vdW-DF2's tests of this slab with Cl, CO and an adatom, a finer k-mesh than the energies' moved an energy of adsorption by up to 0.02 eV (1.4%), and more held layers by 0.11 eV (9.7%), where the percentages are of those energies' mean size.", "method": "Plane-wave PAW DFT in our DFT code. rev-vdW-DF2 made the structures and vibrations, from starts that learned potentials proposed, and r²SCAN+rVV10, optB88-vdW and RPBE are single points on those structures. optB88-vdW is close kin to rev-vdW-DF2, so their agreement shows little, and RPBE has no dispersion, so it binds large fragments too weakly. A star marks what is adsorbed. Each fragment is alone in its cell on a clean face, where a film that grows is crowded and rough. Energies are electronic, with no zero-point energy unless they say so. The slab is Pt48Si48, with its lowest 48 atoms held, in a cell of 1.58 nm² by 25 Å, with a dipole correction. Its k-mesh is 2×2 shifted for structures and 2×2 shifted for energies, which are extrapolated from a Gaussian smearing of 0.2 eV. Each energy had a search for lower electronic states. rev-vdW-DF2's also tested for a magnet, and the other methods have spin only where it found one. Wavenumbers are with the slab held still, so by the reduced mass the stretch of a bond to one of its atoms is too low, by up to about half where that atom is much the lighter. Reactants and products are each at their lowest found, and apart, from runs that aren't among those timed here. Atoms count as bonded within 1.22 times the sum of their covalent radii plus 0.1 Å, and hollows of different stacking aren't told apart.", "search": "The learned potential PET-MAD began 18 scans and 40 guesses with the bonds half made, and refined the lowest, which it also tried at 24 other places. Another learned potential climbed from 32 copies of the lowest tops. DFT tried 3 of the lowest paths, and a lower one may exist. Moves between sites and conformers are taken to be faster than the step. One calculator jumped between all these structures, which is the likely cause of any warning on its trajectory's energy.", "known_errors": ["Against 15 barriers of small molecules on Ru, Rh, Ir and NiAl, derived from measurements (three are those of functionals that match molecular beams, one of them RPBE), the mean absolute error was 0.41 eV (46% of the mean size) in rev-vdW-DF2, 0.50 (55%) in r²SCAN+rVV10, 0.35 (39%) in optB88-vdW and 0.16 (18%) in RPBE. On average rev-vdW-DF2 put the 7 from the gas 0.56 eV (77%) too low, the 5 splittings on the surface 0.29 eV (31%) too low and the 3 recombinations 0.28 eV (22%) too high. In rev-vdW-DF2, 29 differences between them of over 0.2 eV (0.87 on average) were 58% off, and 86% had the right sign. So rev-vdW-DF2 missed our pass mark (0.2 eV and 25%, with differences under 50% off and 85% right in sign). RPBE met it. Trends between faces are barely tested. No measured case had a halogen, a precursor or a large ligand, or was on Mo or a silicide.", "In all 26 whole reactions that were checked against tabulated enthalpies (of metal halides, carbonyls and RuO₄), all four methods put the way from the gaseous precursor to the film too far uphill, by a mean 1.6 to 1.9 eV a molecule (47% to 57% of the mean size). Their spread doesn't show this error, and how it's shared among the steps is unknown.", "A random 162 steps were searched again on PET-MAD alone, about three times as hard and from another seed. In rev-vdW-DF2 its top was over 0.1 eV lower (about 14% of a typical barrier) in 24, and that much higher in 11. Only 10 of the lower ones were converged saddles that lead to the products, and those were at most 0.5 eV lower.", "As a test of the program alone, VASP made r²SCAN+rVV10 single points on the same structures for 1099 steps of smaller fragments without spin. Its barriers differed from our DFT code's by a mean 0.004 eV (0.6% of their mean size), and by at most 0.03."], "outcome": "The top is a saddle that was converged on DFT's forces, with a negative curvature along its mode. DFT relaxations from its two sides gave the structures before and after it. Those could stop at 0.05 eV/Å, so either may be a shelf and no true minimum.", "top_above_the_reactants_eV": {"rev-vdW-DF2": 0.59, "r²SCAN+rVV10": 0.58, "optB88-vdW": 0.61, "RPBE": 0.64, "range": "0.06 eV, 10% of their mean size (0.03 eV without RPBE)"}, "reaction_energy_eV": {"rev-vdW-DF2": -0.85, "r²SCAN+rVV10": -1.09, "optB88-vdW": -0.83, "RPBE": -0.75, "range": "0.34 eV, 39% of their mean size (0.26 eV without RPBE)", "signs": "agree"}, "rates": {"about": "By transition-state theory, at kT/h over the highest in free energy of the top and the two sides, with no tunnelling, diffusion or count of equivalent paths. Where two fragments meet, a constant is per site, and is to be multiplied by both coverages. The adsorbate's atoms vibrate harmonically on a rigid slab, with imaginary modes and those under 50 cm⁻¹ raised to that, which understates the entropy of what is loosely bound.", "°C": [200, 300, 400], "forward": {"rev-vdW-DF2_zero_point_change_to_the_top_eV": -0.15, "rev-vdW-DF2_prefactor_over_the_top_at_300_°C_per_s": "1.5e+12", "log10_rate_constant_per_s": {"rev-vdW-DF2": [7.5, 8.3, 8.9], "r²SCAN+rVV10": [7.6, 8.5, 9.1], "optB88-vdW": [7.2, 8.1, 8.8], "RPBE": [6.9, 7.9, 8.5], "range": [0.7, 0.6, 0.6], "range_without_RPBE": [0.4, 0.4, 0.3]}}, "backward": {"rev-vdW-DF2_zero_point_change_to_the_top_eV": -0.05, "rev-vdW-DF2_prefactor_over_the_top_at_300_°C_per_s": "8.5e+12", "log10_rate_constant_per_s": {"rev-vdW-DF2": [-1.9, 0.7, 2.6], "r²SCAN+rVV10": [-4.3, -1.3, 0.9], "optB88-vdW": [-1.9, 0.7, 2.6], "RPBE": [-1.4, 1.1, 2.9], "range": [2.9, 2.4, 2.0], "range_without_RPBE": [2.4, 2.0, 1.7]}}}, "in_rev-vdW-DF2": {"apart": {"Pt(MeCp)*": "Pt to 4 Pt and 2 Si; C to 1 Si", "Pt(cyclo[C(CH2)CHCHCHCH])*": "Pt to 4 Pt and 2 Si; C to 1 Si (×2)", "H*": "H to 1 Si"}, "along_the_path": {"before": {"eV_against_the_top_on_the_structures_mesh": -0.15, "parting_C2–H5_Å": 1.14, "bonded": "Pt to 4 Pt and 2 Si; C to 1 Si"}, "top": {"eV_against_the_top_on_the_structures_mesh": 0.0, "parting_C2–H5_Å": 1.49, "bonded": "Pt to 4 Pt and 2 Si; H to 1 Si; C to 1 Si"}, "after": {"eV_against_the_top_on_the_structures_mesh": -0.2, "parting_C2–H5_Å": 2.3, "bonded": "Pt to 4 Pt and 2 Si; H to 1 Si; C to 1 Si"}}, "at_the_top": {"bonds_to_the_slab_Å": {"Pt1–Si(s)": [2.31, 2.56], "Pt1–Pt(s)": [2.78, 2.9, 2.99, 2.99], "H5–Si(s)": [1.62], "C7–Si(s)": [2.05]}, "own_bonds_Å": {"C2–C6": 1.39, "C6–C7": 1.5, "C7–C9": 1.47, "Pt1–C11": 2.34, "C9–C11": 1.4, "Pt1–C13": 2.21, "C6–C13": 1.45, "C11–C13": 1.46}, "bader_charge_e": -1.2, "bader_charges_e": {"Pt1": -0.5, "C2": -0.04, "C6": -0.0, "C7": -0.47, "C9": -0.04, "C11": -0.07, "C13": -0.07}, "work_function_eV": {"clean": 5.07, "with_it": 4.32}, "d_band_centre_of_the_bonded_atoms_when_clean_eV": -3.4, "largest_move_of_a_slab_atom_Å": 0.21, "wavenumbers_cm-1": "742i 62 94 98 120 127 142 220 248 322 354 378 559 597 632 661 726 782 824 831 853 879 917 949 989 999 1054 1061 1195 1218 1263 1327 1342 1397 1412 1580 2997 3019 3095 3104 3108 3125", "structure_Å": "Pt1 0.00 0.00 0.64; C2 0.88 -3.51 2.66; H3 1.65 -4.27 2.80; H4 -0.06 -3.68 3.20; H5 0.34 -4.15 1.43; C6 1.25 -2.20 2.40; C7 2.64 -1.73 2.06; H8 3.47 -2.30 2.50; C9 2.60 -0.30 2.34; H10 3.48 0.35 2.37; C11 1.29 0.13 2.59; H12 1.02 1.11 2.97; C13 0.41 -1.03 2.55; H14 -0.55 -1.10 3.08; Si(s) -0.15 -0.10 -1.91; Pt(s) 0.74 -2.27 -1.15; Pt(s) 0.08 2.25 -1.19; Pt(s) 2.22 0.20 -1.02; Pt(s) -2.14 -1.32 -0.97; Si(s) -1.98 1.08 0.15; Si(s) 0.46 -4.52 -0.14; Si(s) 2.93 -1.93 0.04"}}, "run_times": ["a search for a fragment's poses with the learned potential PET-MAD (110 atoms): 807 s on 16 vCPUs (AMD EPYC).", "a search for a step's saddles with the learned potential PET-MAD (110 atoms): 1,272 s on 16 vCPUs (AMD EPYC).", "rev-vdW-DF2 search for a saddle and its ends in our DFT code, with the learned potential PET-MAD choosing the steps (110 atoms): 3,844 s on 16 vCPUs (Intel Xeon).", "rev-vdW-DF2 relaxation of a slab in our DFT code (96 atoms): 43 s on 16 vCPUs (AMD EPYC).", "rev-vdW-DF2 single point on a slab in our DFT code, with a search for lower electronic states, 3 runs (96 to 110 atoms): 25 to 456 s each on 16 vCPUs (AMD EPYC, Intel Xeon).", "r²SCAN+rVV10 single point on a slab in our DFT code, with a search for lower electronic states, 2 runs (96 to 110 atoms): 137 to 155 s each on 16 vCPUs (AMD EPYC).", "optB88-vdW single point on a slab in our DFT code, with a search for lower electronic states, 2 runs (96 to 110 atoms): 42 to 166 s each on 16 vCPUs (AMD EPYC, Intel Xeon).", "RPBE single point on a slab in our DFT code, with a search for lower electronic states, 2 runs (96 to 110 atoms): 25 to 46 s each on 16 vCPUs (AMD EPYC).", "searches for saddles and their ends with a learned potential, and not DFT (110 atoms): 16 s on one shared H100.", "rev-vdW-DF2 force constants of an adsorbate by finite differences in our DFT code, 3 runs (110 atoms): 489 to 2,052 s each on 16 vCPUs (AMD EPYC, Intel Xeon)."]}